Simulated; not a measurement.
{"formula": "RhVTe4", "space_group": "P2/m", "property": "magnetic ground state among collinear orders", "method": {"name": "r²SCAN+rVV10", "program": "dft", "known_error": "On metals of V to Ni other than oxides and halides in our tests, it told rightly whether a magnet has a net moment or is an antiferromagnet in 82 of 96, made strong magnets' net moments 14% too large on average, and gave moments to 13 of 22 that have no magnetic order. Its competing phases and elements may have used any of our builds. Put on one zero, their energies agreed within 0.13 meV per atom in nine of ten, but about one magnetic run in fifty ended in another state."}, "notes": ["The moments are spins alone, and a site's is that within a sphere whose radius is about 0.4 of its atom's shortest bond.", "A label such as Te1 counts that element's sites, in the structure's order.", "The values with spin–orbit coupling rest on a further run, with no atom moved and the spins started along c. All the others leave it out.", "Plain r²SCAN's moments in the antiferromagnetic metals that we tested were about right where the measured ones are large, but 1 to 2 μB too high where those are about 2 μB or less. Plain r²SCAN also gives moments, small or large, to many metals that have no magnetic order."], "caution": "Some of these results are doubtful; see the notes after them.", "structure": {"cell": {"a": 5.939, "b": 3.797, "c": 6.695, "beta": 90.59}, "sites": [["Rh", "1a", 0, 0, 0], ["V", "1f", 0, 0.5, 0.5], ["Te", "2m", 0.2619, 0, 0.328], ["Te", "2n", 0.2508, 0.5, 0.8402]], "relaxed_in": "r²SCAN+rVV10", "starting_structure": "a calculated one from the Alexandria database"}, "values": {"magnetic_order": "antiferromagnetic", "kind_of_order_is_decided_in_this_method": true, "net_moment_μB_per_formula_unit": 0.0, "site_moments_μB": {"Rh": [0.07, -0.07], "V": [1.75, -1.75], "Te1": [0.09, -0.09], "Te2": [0.05, -0.05]}, "with_spin_orbit": {"sizes_of_spin_moments_μB": {"V": 1.75}}, "without_it_on_the_same_k_points": {"sizes_of_spin_moments_μB": {"V": 1.74}}, "list_of_orders": [{"order": "the ground state's order (spins opposed in none of the V–V pairs at 3.79 Å, all at 5.99 Å and none at 6.66 Å)", "energy_meV_per_magnetic_atom": -12.5}, {"order": "parallel spins", "energy_meV_per_magnetic_atom": 0}, {"order": "spins opposed in all of the V–V pairs at 3.79 Å, none at 5.99 Å and all at 6.66 Å", "energy_meV_per_magnetic_atom": 2.3}, {"order": "spins opposed in all of the V–V pairs at 3.79 Å, all at 5.99 Å and all at 6.66 Å", "energy_meV_per_magnetic_atom": 15.0}]}, "ground_state": {"method": "r²SCAN+rVV10", "program": "dft", "energy_above_hull_meV_per_atom": 116}, "notes_on_the_results": {"notes": ["By their coarse meshes of k-points, the list's energies can be several meV off.", "Another structure of this formula, one built by analogy with a form of TaRhTe₄, in space group Pmn2_1, lies 57 meV per atom below the crystal.", "Spins are parallel out to 3.80 Å, and opposed in all of the V–V pairs at 5.94 Å and in none at 6.69 Å. The spins form alternating (100) layers, 5.9 Å apart.", "This is the lowest state found from nine collinear starts. The list's distances and energies, per V, are from rougher runs with fewer k-points, on the structure relaxed from parallel spins. With the two compared states relaxed and with the full k-points, this state lies 11.9 meV per V below parallel spins. The list leaves out further states, from +17.2 up."]}}